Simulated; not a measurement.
{"formula": "MnScInSe3", "space_group": "Cmcm", "property": "relaxed structure and formation energy", "method": {"name": "r²SCAN+rVV10", "program": "dft", "known_error": "On compounds with a large volume per atom in our tests, it missed measured formation enthalpies by 0.06 eV per atom and volumes by 1.7% on average. Its competing phases and elements may have used any of our builds. Put on one zero, their energies agreed within 0.13 meV per atom in nine of ten, but about one magnetic run in fifty ended in another state."}, "notes": ["The hull is built from a list of measured and predicted phases of these elements, in the same method. Most of those were relaxed by a learned potential and then loosely by DFT, which in a few left the potential's cell as it was.", "In our tests the cohesive energies of 22 transition metals missed by 0.4 eV per atom on average, and a compound carries its elements' errors in proportion.", "A label such as Se1 counts that element's sites, in the structure's order.", "Our list of phases has no other structure of this formula, so none was compared.", "Its gap is called direct or indirect in the zone of the magnetic cell, which is twice as large as the crystal's primitive cell and folds its bands.", "Without a U, the gap in r²SCAN+rVV10 of a compound with moments on an open d shell can be several times too narrow.", "r²SCAN+rVV10 can choose the wrong magnetic order, or give one to a crystal that really has none."], "caution": "Some of these results are doubtful; see the notes after them.", "structure": {"cell": {"a": 3.919, "b": 13.971, "c": 10.567}, "sites": [["Mn", "4c", 0, 0.4426, 0.25], ["Sc", "4a", 0, 0, 0], ["In", "4c", 0, 0.738, 0.25], ["Se", "4c", 0, 0.057, 0.25], ["Se", "8f", 0, 0.3678, 0.0399]], "relaxed_in": "r²SCAN+rVV10", "before_relaxation": {"source": "a calculated one from the Alexandria database", "space_group": "Cmcm", "cell": {"a": 3.972, "b": 14.258, "c": 10.598}, "sites": [["Mn", "4c", 0, 0.4481, 0.25], ["Sc", "4a", 0, 0, 0], ["In", "4c", 0, 0.7451, 0.25], ["Se", "4c", 0, 0.06, 0.25], ["Se", "8f", 0, 0.3701, 0.0432]]}}, "values": {"formation_energy_eV_per_atom": -1.179, "energy_above_hull_meV_per_atom": 64, "cohesive_energy_eV_per_atom": 4.25, "band_gap_eV": 1.11, "gap_is_direct": false, "least_direct_gap_eV": 1.21, "density_g_per_cm3": 5.18, "volume_Å3_per_atom": 24.11, "magnetic_order": "antiferromagnetic", "kind_of_order_is_decided_in_this_method": true, "net_moment_μB_per_formula_unit": 0.0, "dimensions_of_bonding": 3, "is_polar": false, "nearest_neighbours_Å": {"Mn–Se": 2.45, "Sc–Se": 2.73, "In–Se": 3.2}, "neighbours": {"Mn": "4 Se (2 at 2.45 and 2 at 2.53 Å), 4 Sc at 3.39 Å and 2 In at 3.47 Å [MnSe₄ tetrahedron, angles 102 to 130°]", "Sc": "6 Se (4 at 2.73 and 2 at 2.76 Å) and 4 Mn at 3.39 Å [ScSe₆ octahedron]", "In": "8 Se (2 at 3.20, 2 at 3.40 and 4 at 3.47 Å) and 2 Mn at 3.47 Å", "Se1": "2 Mn at 2.53 Å, 2 Sc at 2.76 Å and 2 In at 3.20 Å", "Se2": "1 Mn at 2.45 Å, 2 Sc at 2.73 Å and 3 In (1 at 3.40 and 2 at 3.47 Å)"}, "shortest_distances_of_other_pairs_Å": {"Mn–Mn": 3.92, "Sc–Sc": 3.92, "In–In": 3.92}, "lowest_mixture_of_other_formulas": [{"formula": "Sc2Se3", "space_group": "Fddd", "share_of_atoms": 0.417, "formation_energy_eV_per_atom": -1.976, "structure_is_from": "the Materials Project"}, {"formula": "MnSe", "space_group": "P6_3/mmc", "share_of_atoms": 0.333, "formation_energy_eV_per_atom": -0.93, "structure_is_from": "the Materials Project"}, {"formula": "InSe", "space_group": "R3m", "share_of_atoms": 0.167, "formation_energy_eV_per_atom": -0.654, "structure_is_from": "the Materials Project"}, {"formula": "In", "share_of_atoms": 0.083}], "energy_above_that_mixture_meV_per_atom": 64}, "notes_on_the_results": {"notes": ["A learned potential took the relaxation's first steps, and DFT finished it. Its relaxation looked for no distortion of lower symmetry, except any that an order of spins or orbitals brings. A separate calculation of its harmonic phonons, in the same method, gave an imaginary mode. That may mean that the crystal would distort at 0 K, but in a metal or a magnet it can also be only an error of that calculation. These values are for the structure as given.", "Through its 4 Se, Mn shares edges with 4 Sc and 3 In, and corners with 2 Mn (Mn–Se–Mn 102°) and 4 In. Through its 6 Se, Sc shares edges with 4 Mn, 2 Sc and 6 In, and corners with 2 Sc (Sc–Se–Sc 146°) and 4 In. Through its 8 Se, In shares faces with 2 In, edges with 3 Mn, 6 Sc and 4 In, and corners with 4 Mn and 4 Sc.", "The formation energy is relative to antiferromagnetic δ-Mn (lower in r²SCAN+rVV10 than its usual form), hcp Sc (ferromagnetic in r²SCAN+rVV10, unlike the real metal; the moments lower that metal by about 40 meV per Sc atom), fcc In and trigonal Se."]}, "run_times": {"relaxation_and_ground_state": ["The learned potential PET-OMat, first guess at the structure, which DFT may not use (12 atoms): 16 s on 4 vCPUs (AMD EPYC).", "r²SCAN+rVV10 single point, 3 runs (12 atoms, spin-polarised): from 29 s (48 k-points) to 32 s (80 k-points, light settings) on 4 vCPUs (AMD EPYC), summing to 91 s.", "r²SCAN+rVV10 single point, 10 runs (spin-polarised): from 9 s (12 atoms, 96 k-points, light settings) to 29 s (24 atoms, 48 k-points, light settings) on 16 vCPUs (AMD EPYC), summing to 3.1 min.", "r²SCAN+rVV10 relaxation, 4 runs (spin-polarised): from 12 s (12 atoms, 144 k-points, 2 steps) to 67 s (24 atoms, 20 k-points, 7 steps) on 16 vCPUs (AMD EPYC), summing to 2.5 min.", "r²SCAN+rVV10 single point with band energies, 3 runs (24 atoms, 72 k-points, spin-polarised): from 37 s (bands at 11 k-points) to 74 s (bands at 71 k-points) on 16 vCPUs (AMD EPYC), summing to 2.9 min.", "Together these used 2.4 vCPU-hours."]}}